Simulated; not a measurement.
{"formula": "Mn4NiPd5", "space_group": "C2/m", "property": "plasma frequency and Fermi velocity", "method": {"name": "r²SCAN", "program": "The DFT code and BoltzTraP2 26.3.1", "known_error": "In our tests on 28 metals, its plasma frequencies missed the measured ones by 13% in the median and were mostly too high, most of all in the magnets Fe and FeSn, at 1.7 and 2.6 times the measured."}, "notes": ["BoltzTraP2 interpolated the bands from 1525 irreducible k-points. The sums over the Fermi surface are at 300 K, without spin–orbit coupling. The plasma frequency is Drude's, unscreened. All electrons are taken to have one mean free path λ, which isn't calculated. Correlations that make electrons heavier are left out.", "These are the figures of the magnetic order that is given, and can change much with that order.", "The remaining notes are on the crystal's structure and ground state.", "r²SCAN can give a metal moments that are too large, or that the real one lacks, and can choose the wrong order.", "r²SCAN's large moments on Mn made several metals' volumes over 5% too large in our tests."], "structure": {"cell": {"a": 13.89, "b": 3.953, "c": 5.374, "beta": 104.08}, "sites": [["Mn", "4i", 0.196, 0, 0.1078], ["Mn", "4i", 0.4066, 0, 0.6875], ["Ni", "2a", 0, 0, 0], ["Pd", "2c", 0, 0, 0.5], ["Pd", "4i", 0.2038, 0, 0.6126], ["Pd", "4i", 0.3977, 0, 0.1726]], "relaxed_in": "r²SCAN", "starting_structure": "a calculated one from the Alexandria database"}, "values": {"plasma_frequency_eV": 2.99, "rms_fermi_velocity_1e5_m_per_s": 3.65, "resistivity_times_mean_free_path_1e-16_ohm_m2": 23.1, "lowest_plasma_frequency_eV": 2.45, "highest_plasma_frequency_eV": 3.28, "resistivity_times_mean_free_path_along_best_axis_1e-16_ohm_m2": 19.1, "resistivity_times_mean_free_path_along_worst_axis_1e-16_ohm_m2": 33.5}, "ground_state": {"method": "r²SCAN", "program": "dft", "energy_above_hull_meV_per_atom": 51, "magnetic_order": "antiferromagnetic"}, "notes_on_the_results": {"notes": ["The plasma frequency is 3.28 eV at 2° from c, 3.16 along b and 2.45 at 2° from the normal to the bc plane, with a root mean square of 2.99. On their own k-mesh, these sums have 0.37 states per eV and atom at the Fermi level.", "The resistivity times λ is 19.1 × 10⁻¹⁶ Ω m² along b, 20.9 at 5° from c and 33.5 at 5° from the normal to the bc plane, with a harmonic mean of 23.1."]}, "run_times": {"this_property": ["r²SCAN single point with band energies, 17 runs (20 atoms, 324 k-points, spin-polarised): from 47 s to 3.3 min (both of those: bands at 160 k-points) on 16 vCPUs, summing to 30 min.", "BoltzTraP2, band interpolation and Boltzmann transport, 4 runs (20 atoms): from 5 s (20 bands, 86 irreducible k-points) to 16 s (22 bands, 1,525 irreducible k-points) on 4 vCPUs (AMD EPYC), summing to 36 s.", "Together these used 8.0 vCPU-hours."]}}